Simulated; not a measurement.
{"formula": "In3Te", "space_group": "P6_3/mmc", "property": "plasma frequency and Fermi velocity", "method": {"name": "r²SCAN+rVV10", "program": "The DFT code and BoltzTraP2 26.3.1", "known_error": "In our tests on 28 metals, its plasma frequencies missed the measured ones by 13% in the median and were mostly too high, most of all in the magnets Fe and FeSn, at 1.7 and 2.6 times the measured."}, "notes": ["BoltzTraP2 interpolated the bands from 9600 irreducible k-points. The sums over the Fermi surface are at 300 K, without spin–orbit coupling. The plasma frequency is Drude's, unscreened. All electrons are taken to have one mean free path λ, which isn't calculated. Correlations that make electrons heavier are left out."], "structure": {"cell": {"a": 6.65, "c": 5.987}, "sites": [["In", "6h", 0.8334, 0.6668, 0.25], ["Te", "2c", "1/3", "2/3", 0.25]], "relaxed_in": "r²SCAN+rVV10", "starting_structure": "a calculated one from the Alexandria database"}, "values": {"plasma_frequency_eV": 4.91, "rms_fermi_velocity_1e5_m_per_s": 8.16, "resistivity_times_mean_free_path_1e-16_ohm_m2": 17.8, "lowest_plasma_frequency_eV": 4.58, "highest_plasma_frequency_eV": 5.5, "resistivity_times_mean_free_path_along_best_axis_1e-16_ohm_m2": 15.0, "resistivity_times_mean_free_path_along_worst_axis_1e-16_ohm_m2": 19.7}, "ground_state": {"method": "r²SCAN+rVV10", "program": "dft", "energy_above_hull_meV_per_atom": 169, "magnetic_order": "none"}, "notes_on_the_results": {"notes": ["The plasma frequency is 4.58 eV in the ab plane and 5.50 along c, with a root mean square of 4.91. On their own k-mesh, these sums have 0.40 states per eV and atom at the Fermi level.", "The resistivity times λ is 19.7 × 10⁻¹⁶ Ω m² in the ab plane and 15.0 along c, with a harmonic mean of 17.8."]}, "run_times": {"this_property": ["r²SCAN+rVV10 single point with band energies (8 atoms, 252 k-points, bands at 40 k-points): 16 s on 4 vCPUs (Intel Xeon).", "r²SCAN+rVV10 single point with band energies, 17 runs (8 atoms, 252 k-points): from 5 s (bands at 216 k-points) to 55 s (bands at 1,771 k-points) on 16 vCPUs, summing to 7.4 min.", "BoltzTraP2, band interpolation and Boltzmann transport, 5 runs (8 atoms): from 8 s (5 bands, 40 irreducible k-points) to 20 s (6 bands, 1,280 irreducible k-points) on 4 vCPUs (AMD EPYC), summing to 54 s.", "BoltzTraP2, band interpolation and Boltzmann transport, 2 runs (8 atoms, 6 bands): 1.8 min (3,542 irreducible k-points) and 9.1 min (9,600 irreducible k-points) on 32 vCPUs (AMD EPYC).", "Together these used 7.8 vCPU-hours."]}}